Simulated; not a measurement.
{"property": "adsorption energy beyond DFT", "adsorbate": "H", "adsorbate_name": "hydrogen atom", "adsorbate_formula": "H", "surface": "bare Ru(0001)", "series": ["Adsorption of single atoms on bare Ru(0001), changing the element", "Adsorption of H on the close-packed faces of bare metals, changing the metal", "Adsorption of H on the metals, nitrides and oxides that meet in selective deposition, changing the surface", "Adsorption of H on Ru(0001), changing how the surface is ended"], "definition": "The energy of the slab with one adsorbate, less those of the relaxed clean slab and the free adsorbate, so that a negative one means binding. It has no zero-point, thermal or spin–orbit term.", "slab": "The slab was cut from the bulk crystal, with 4 atomic layers. The lowest 2 are held at the bulk's places. Its cell has 64 Ru, and one adsorbate on one side, which is 0.99 per nm².", "structures": "A value beyond DFT is from single points on r²SCAN+rVV10's lattice and structures, and not at its own minimum. The structure with the adsorbate is the lowest found in which it stays whole, from poses that learned potentials proposed. It is bonded to 3 Ru of the surface, in a hollow with no atom of the next layer beneath it.", "methods": {"RPA": "Exact exchange and the RPA's correlation on PBEsol's orbitals, with PAW, cutoffs of 570 eV for the orbitals and 200 eV for the response, and the DFT code's own corrections for that cutoff and for the mesh. It takes the whole slab, without spin, in a cell 20 Å high, with a shifted 2×2 mesh, and the free adsorbate in a box, spin-polarised, with 1 unpaired electron. The slab has Fermi–Dirac smearing of 0.1 eV.", "the functionals": "Plane-wave PAW DFT, with a dipole correction and Gaussian smearing of 0.2 eV, extrapolated to none. r²SCAN+rVV10 relaxed the slabs at a cutoff of 570 eV with a shifted 2×2 mesh, and their energies are single points with a shifted 3×3 mesh. rev-vdW-DF2, vdW-DF2 and RPBE each relaxed the lowest structure and its references again, with no search of its own (so a looser form may be lower in it) and with the slab scaled to its own lattice, at 510 eV (570 for vdW-DF2). The free adsorbate is in a box, at Γ with 0.01 eV of smearing. The DFT code's cutoffs are the middle of a smooth edge, and its single points have its search for lower electronic states. The slab's runs have no spin, and that with the adsorbate was tested for a magnetic state."}, "known_errors": {"beyond DFT": "Against 14 measured energies of H, O, I, CH₃, CO and NO on late transition metals, RPA erred by 0.12 eV (6%) on average, which met our marks; r²SCAN+rVV10 erred by 0.54 eV (27%) in the same cases. In tests of convergence alone, a finer mesh or a higher response cutoff moved the RPA by 0.01 eV (1%) on average.", "the functionals": "Against 21 measured energies of atoms, CH₃, CO and NO on late transition metals, most at a higher coverage than ours, r²SCAN+rVV10 failed our check. It missed them by 0.55 eV on average (23% of their mean), always binding too strongly, and changes between like cases by 0.14 eV (38%). The other methods' errors in the energies were 20% in rev-vdW-DF2, 8% in vdW-DF2 and 8% in RPBE. For CO and NO alone r²SCAN+rVV10's error was 51%, and it put CO on another site on 4 of 5 metals where it is measured on top. Against the RPA on its own structures, on Cu, Ru, Mo and TiN, r²SCAN+rVV10 bound molecules more strongly by 0.42 eV on average (44%, in 38 cases), and atoms and radicals by 0.45 eV (12%, in 17). rev-vdW-DF2 did so by 21% and 13%. In 70 random cases, two searches that were at least as thorough as this one differed by over 0.05 eV in five (by up to 1.2 eV, or about 50%), and in a sixth only one of them found a minimum with the molecule whole. So a lower structure is missed in a few per cent or more. In 25 cases, 1.3 to 2 times the area moved the energy by 0.02 eV on average (1%), and 0.19 at most. On ten metallic faces two more held layers moved CO's and O's energies by 0.06 eV on average (2%), and by 0.13 at most."}, "adsorption_energy_eV": {"RPA": -2.91, "r²SCAN+rVV10": -3.05, "rev-vdW-DF2": -3.05, "vdW-DF2": -2.77, "RPBE": -2.78}, "agreement": "All the methods agree on the sign.", "structure": {"about": "In Å, from the slab's nearest atom, with z along the outward normal.", "cell_ang": [[10.788, 0.0, 0.0], [-5.394, 9.343, 0.0], [0.0, 0.0, 23.0]], "adsorbate": ["H 1.36 -0.78 1.05"], "nearest_atoms_of_the_slab": ["Ru 0.00 0.00 0.00", "Ru 1.36 -2.36 0.00", "Ru 2.73 0.00 0.00", "Ru -1.35 -2.35 -0.02", "Ru 1.36 2.34 -0.02", "Ru 4.07 -2.35 -0.02", "Ru 0.02 -1.57 -2.07", "Ru 1.37 0.77 -2.07", "Ru 2.71 -1.57 -2.07", "Ru -2.68 -0.01 -0.03"]}, "run_times": ["the RPA on PBEsol's orbitals, in the DFT code (65 atoms): 131 s on one H100.", "the RPA on PBEsol's orbitals, in the DFT code (64 atoms): 117 s on one H200.", "the RPA on PBEsol's orbitals, for the free adsorbate, in the DFT code (1 atoms): 11 s on one H100."]}